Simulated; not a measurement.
{"formula": "Na2YbNb2O7", "space_group": "Imm2", "property": "Bader charges", "method": {"name": "r²SCAN, with Bader's analysis of the density", "program": "our DFT code", "known_error": "In our tests on over 100 crystals, our DFT code's and VASP's mean charges of an element differed by 0.01 e in the median, and by about 0.3 e at most, in perchlorates, where our DFT code's match a calculation with all the electrons."}, "notes": ["A Bader charge is not an oxidation state: in a salt it's usually smaller, and in an alloy it also counts how the atoms share the space.", "Our own script averages the atoms' charges, and gives any maximum of the density on a bond between two like atoms of a non-metal or metalloid to those atoms.", "The values leave out spin–orbit coupling.", "The remaining notes are on the crystal's structure and ground state.", "r²SCAN binds trivalent Yb too weakly, by about 0.6 eV for each Yb atom beyond its usual error, and divalent YbCl₂ by 0.4, in our tests against measurement. It also puts Yb's filled 4f levels too high, which narrows the gap of a compound of divalent Yb or closes it.", "Without a U, r²SCAN can turn an insulating oxide or halide with moments into a metal.", "r²SCAN can give a metal moments that are too large, or that the real one lacks, and can choose the wrong order."], "caution": "Some of these results are doubtful; see the notes after them.", "structure": {"cell": {"a": 3.969, "b": 19.319, "c": 4.096}, "sites": [["Na", "4d", 0, 0.2566, 0], ["Yb", "2a", 0, 0, 0.3966], ["Nb", "4d", 0, 0.3961, 0.4605], ["O", "2b", 0, 0.5, 0.5535], ["O", "4d", 0, 0.0896, -0.0174], ["O", "4d", 0, 0.2999, 0.5023], ["O", "4d", 0, 0.406, -0.0029]], "relaxed_in": "r²SCAN", "starting_structure": "a calculated one from the Alexandria database"}, "values": {"mean_charges_e": null}, "ground_state": {"method": "r²SCAN", "program": "our DFT code", "energy_above_hull_meV_per_atom": 77, "magnetic_order": "ferromagnetic", "kind_of_order_is_decided_in_this_method": false}, "notes_on_the_results": {"notes": ["A run for this analysis departs from the ground state's: a moment differs by 0.55 μB. So one of the two isn't converged, or they are in different states. For that reason its figures, which follow, don't count as the crystal's values.", "Bader charges, in e, as each element's mean: Na +0.87, Yb +1.84, Nb +2.81 and O −1.31.", "The atoms' regions have mean volumes, in Å³, of: Na 8.4, Yb 14.4, Nb 9.3 and O 15.3.", "The remaining notes are on the crystal's structure and ground state.", "The crystal's relaxation moved far from the starting structure.", "The magnetic order is undecided, since the lowest states are too close to rank with confidence.", "Spin–orbit coupling takes the ground state's density of states at the Fermi level from 0.45 to 0.77 per eV per atom. So large a change may come from a sharp peak, and is then unreliable.", "Spin–orbit coupling takes the ground state's largest spin moment from 0.28 to 0.18 μB."]}, "run_times": {"this_property": ["Our DFT code, r²SCAN single point with Bader charges (12 atoms, 800 k-points, spin-polarised): 1.8 min on 16 vCPUs (Intel Xeon)."]}}